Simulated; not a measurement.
{"formula": "Mn2(PO4)Cl", "space_group": "Pna2_1", "property": "orbital make-up of the electronic states", "method": {"name": "r²SCAN+U (U = 1.7 eV on Mn), with Löwdin's projections of the states", "program": "our DFT code", "known_error": "In our tests on eleven compounds of Cr to Ni, VASP's U, which acts on other orbitals than our DFT code's, gave the d states 1 to 9 points more of the valence edge, in one made the lowest empty state another band's, and moved the d states' centre up by up to 0.4 eV and the anion's p down by up to 0.6 in the five where those were compared, while another choice of orbitals often changes a share by 10 to 60% of itself."}, "notes": ["Our DFT code projects the states on free atoms' orbitals, made orthogonal by Löwdin's method, and our own script averages over energy, so counts and shares are approximate.", "A shell's centre is the mean energy of the middle 80% of its filled states, over all its element's atoms, and its marks are the means around their 10% and 90% points. Its count includes its share of the bonds, so a formally empty shell has one too.", "What a shell has below the lowest energy that is counted, as in the 2s bands of N, O and F, is left out, so its count can be short.", "Energies are from the valence-band top, and states are counted down to −12 eV. A shell may have gaps between its marks, so its centre is a mean and needn't be a level. Weight in a distant band can pull a mark far out, and the centre too.", "The U lowers the filled states of the shell that it acts on and raises the empty ones, so these figures depend on its size.", "The shares of the highest filled and the lowest empty state are means over any states that are degenerate with them. Those within 0.3 eV can differ, since a flatter band nearby can outweigh that state.", "The remaining notes are on the crystal's structure and ground state.", "In our tests on oxides of divalent Mn or Ni, the gap in r²SCAN with a U was mostly too narrow, by up to 1.8 eV.", "r²SCAN+U can choose the wrong magnetic order, or give one to a crystal that really has none."], "caution": "Some of these results are doubtful; see the notes after them.", "values": {"filled_shells": {"Mn 3d": {"electrons_per_atom": 5.2, "centre_eV": -2.18, "lower_mark_eV": -4.5, "upper_mark_eV": -0.4}, "P 3p": {"electrons_per_atom": 1.0, "centre_eV": -6.09, "lower_mark_eV": -6.8, "upper_mark_eV": -3.2}, "O 2p": {"electrons_per_atom": 5.1, "centre_eV": -3.88, "lower_mark_eV": -7.0, "upper_mark_eV": -1.2}, "Cl 3p": {"electrons_per_atom": 5.7, "centre_eV": -2.48, "lower_mark_eV": -4.1, "upper_mark_eV": -0.8}}, "shares_within_0.3_eV_of_the_valence_band_top_percent": {"Mn 3d": 48, "O 2p": 32, "Cl 3p": 17, "the rest": 3}, "shares_within_0.3_eV_of_the_conduction_band_bottom_percent": {"Mn 3d": 6, "O 2p": 2, "Cl 3p": 1, "the rest": 91}, "shares_of_the_highest_filled_state_percent": {"Mn 3d": 47, "O 2p": 38, "Cl 3p": 12, "the rest": 3}, "shares_of_the_lowest_empty_state_percent": {"Mn 3d": 3, "O 2p": 1, "Cl 3p": 1, "the rest": 95}}, "structure": {"cell": {"a": 11.416, "b": 8.097, "c": 4.916}, "sites": [["Mn", "4a", 0.1201, 0.1043, 0], ["Mn", "4a", 0.1241, 0.6539, 0.0039], ["P", "4a", 0.1637, 0.878, 0.4544], ["O", "4a", 0.0444, 0.8756, 0.3015], ["O", "4a", 0.1494, 0.8782, 0.7645], ["O", "4a", 0.2258, 0.0358, 0.355], ["O", "4a", 0.2287, 0.7227, 0.3544], ["Cl", "4a", 0.066, 0.3788, 0.2637]], "relaxed_in": "r²SCAN+U (U = 1.7 eV on Mn)", "starting_structure": "a measured one from the Crystallography Open Database"}, "ground_state": {"method": "r²SCAN+U", "program": "our DFT code", "energy_above_hull_meV_per_atom": 0, "magnetic_order": "antiferromagnetic"}, "notes_on_the_results": {"notes": ["The rest of the states lies in shells that aren't named, such as most elements' outer s, or in no orbital, as between the atoms. At the conduction-band bottom it is so large that the named shells are a poor description. Most metals' empty p shells aren't projected on, so their neighbours' counts and shares take in part of that weight."]}, "run_times": {"this_property": ["Our DFT code, r²SCAN+U single point with density of states (32 atoms, 45 k-points, 385-point k-mesh for the density of states, spin-polarised): 5.7 min on 16 vCPUs (AMD EPYC)."]}}